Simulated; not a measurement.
{"formula": "Cs2TeS2", "space_group": "Cmc2_1", "property": "refractive index and optical absorption", "method": {"name": "r²SCAN+rVV10 by independent particles, moved to HSE06's gap, without excitons, local fields, phonons or spin–orbit coupling", "program": "dft", "known_error": "In our tests on 54 crystals with direct gaps over 1.2 eV, it missed the refractive index measured below the gap by 3% on average, while Abbe numbers were about a quarter too high, and absorption near the edge was often only half the measured."}, "notes": ["Local fields, which are strong in a molecule or a molecular ion, would lower the index most along its bonds, and can halve the birefringence. If p, d or f levels of Te form a band edge, spin–orbit coupling mixes them, which can brighten a weak or forbidden transition, though not one that parity forbids, and can shrink the spread between polarisations.", "The onsets share the error of HSE06's gap. In our tests on 150 semiconductors to which it gave 1 to 4 eV, HSE06 missed the measured gap by 0.3 eV on average, and was up to about 1 eV too narrow in ionic ones.", "Coordinates of k are in the reciprocal axes of the conventional cell.", "The remaining notes are on the crystal's structure and ground state.", "The gap in r²SCAN+rVV10 is typically 20 to 30% too narrow, by our tests."], "values": {"refractive_index_at_long_wavelengths": 2.21, "electronic_permittivity": 4.9, "refractive_index_at_589_nm": 2.51, "refractive_index_at_589_nm_by_polarisation": {"along a": 2.74, "along b": 2.07, "along c": 2.66}, "birefringence_at_long_wavelengths": 0.414, "birefringence_at_589_nm": 0.664, "abbe_number": null, "onset_of_direct_absorption_at_1_per_μm_eV": 2.16, "onset_above_band_gap_eV": 0.06, "onset_of_direct_absorption_at_10_per_μm_eV": 2.65, "direct_absorption_at_589_nm_per_μm": 0, "efficiency_of_an_ideal_solar_cell_0.5_μm_thick_by_direct_absorption_percent": 18.6}, "structure": {"cell": {"a": 7.736, "b": 11.32, "c": 8.122}, "sites": [["Cs", "4a", 0, 0.0687, 0], ["Cs", "4a", 0, 0.3979, 0.196], ["Te", "4a", 0, 0.2803, 0.6526], ["S", "8b", 0.2377, 0.3344, 0.8304]], "relaxed_in": "r²SCAN+rVV10", "starting_structure": "a calculated one, made by putting other elements into a structure from the Materials Project or the Crystallography Open Database and relaxing it with the learned potential PET-OMat"}, "ground_state": {"method": "r²SCAN+rVV10", "program": "dft", "energy_above_hull_meV_per_atom": 0, "magnetic_order": "none"}, "notes_on_the_results": {"notes": ["Every transition is moved up by 0.59 eV, which makes the least direct gap 2.11 eV, as in HSE06. That is also its band gap, to within 0.02 eV.", "The transition across r²SCAN+rVV10's least direct gap, at the zone-boundary point k = (0, 1, 0), is weak: its Kane energy 2|p|²/m is 0.24 eV, as a mean over polarisations (0.00 along a, 0.00 along b and 0.71 along c). The first transition at that point whose mean Kane energy is 1 eV or more lies 1.80 eV higher.", "Some polarisation reaches 1 per μm at 2.11 eV, and at 2.56 eV all of them do, a spread of 0.44 eV. By axis, it is first reached at 2.26 eV along a, 2.56 eV along b and 2.11 eV along c.", "Up to 9 eV, the mean ε₂, smoothed by 0.1 eV, has peaks of 2.7 at 3.0 eV, 5.0 at 4.1 eV, 5.6 at 5.9 eV and 5.3 at 7.2 eV.", "The mean index rises by 0.2607 from 656 to 486 nm, for an Abbe number of 5.8, which doesn't count, since the crystal absorbs at or near those wavelengths.", "Sunlight (AM1.5G) offers 12.5 mA/cm² above the band gap of 2.10 eV, of which a film 500 nm thick on a mirror, with no reflection at its front, absorbs 11.3. With only the radiative loss of a perfect absorber with that gap, a film's efficiency would be 18.6%."]}, "run_times": {"this_property": ["HSE06 single point with band energies (10 atoms, 36 k-points, bands at 6 k-points): 15 s on 16 vCPUs (Intel Xeon 6975P-C).", "r²SCAN+rVV10 single point with independent-particle optics (10 atoms, 48 k-points, 107 bands, k·p interpolation between the k-points): 76 s on 4 vCPUs (Intel Xeon).", "r²SCAN+rVV10 single point with independent-particle optics (10 atoms, 48 k-points, 1 k-point for the optics, 21 empty bands): 46 s on 4 vCPUs (Intel Xeon).", "Together these used 12 vCPU-minutes."]}}